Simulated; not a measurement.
{"formula": "Ag2MgSnS4", "space_group": "I-4", "property": "surface energy and band edges", "of": {"face": "(1 0 1)", "terminations": ["S, with Mg at 0.54 Å beneath it as cut", "Ag, with S at 0.67 Å beneath it as cut"]}, "method": {"name": "r²SCAN on a slab", "program": "dft"}, "notes": ["The cut breaks 8.1 Ag–S (2.55 to 2.57 Å) and 2.7 Mg–S (2.45 Å) bonds per nm², for the two new faces together.", "The slab's two sides differ, so its energy and stress are their means, and any pair of numbers is in the order of the terminations.", "The slab is bare and stoichiometric. A learned potential (PET-OMat) chose its cut.", "The values leave out spin–orbit coupling.", "The remaining notes are on the crystal's structure and ground state.", "r²SCAN puts Cu's and Ag's filled d levels too high, so such a compound's gap is typically 0.6 to 1.1 eV too narrow, and can close."], "caution": "Some of these results are doubtful; see the notes after them.", "values": {"mean_surface_energy_J_per_m2": null, "ionisation_energy_eV": null, "electron_affinity_eV": null}, "structure": {"cell": {"a": 5.84, "c": 11.214}, "sites": [["Ag", "2a", 0, 0, 0], ["Ag", "2c", 0, 0.5, 0.25], ["Mg", "2b", 0, 0, 0.5], ["Sn", "2d", 0, 0.5, 0.75], ["S", "8g", 0.2306, 0.254, 0.6254]], "relaxed_in": "r²SCAN", "starting_structure": "a calculated one from the Alexandria database", "slab": {"atoms": 32, "thickness_A": 20.7, "surface_cell": {"a": 5.84, "b": 6.96, "gamma": 114.8}}}, "ground_state": {"method": "r²SCAN", "program": "dft", "energy_above_hull_meV_per_atom": 5, "magnetic_order": "none"}, "notes_on_the_results": {"notes": ["As cut, the slab seems to have an electric field inside, from a polar cut or from charge that passes between its sides, and it wasn't relaxed. Another termination of this face needn't have one. Such a field tilts a slab's levels, and makes its energy depend on its thickness. So its figures are unreliable, and none is given as a value."], "on_the_method": {"known_error": "None applies, since it gives no value."}}, "run_times": {"this_property": ["The learned potential PET-OMat, first guess at the structure, which DFT may not use (8 atoms): 7 s on 4 vCPUs (AMD EPYC).", "The learned potential PET-OMat, screening and relaxations of candidate slabs, 4 runs (at most 128 atoms): from 73 s (1 face) to 4.6 min (14 faces) on 16 vCPUs (AMD EPYC), summing to 8.8 min.", "r²SCAN single point, 23 runs: from 14 s (32 atoms, 6 k-points, cell with vacuum) to 2.8 min (64 atoms, 40 k-points, cell with vacuum) on 16 vCPUs (AMD EPYC), summing to 22 min.", "r²SCAN single point, 7 runs: from 7 s (8 atoms, 54 k-points) to 26 s (8 atoms, 220 k-points) on 4 vCPUs (AMD EPYC), summing to 88 s.", "r²SCAN relaxation in a fixed cell, 5 runs (cell with vacuum): from 35 s (48 atoms, 4 k-points, 6 steps) to 93 s (80 atoms, 4 k-points, 9 steps) on 16 vCPUs (AMD EPYC), summing to 4.3 min.", "r²SCAN single point with band energies, 2 runs (cell with vacuum): 94 s (48 atoms, 20 k-points, bands at 20 k-points) and 2.4 min (80 atoms, 6 k-points, bands at 14 k-points) on 16 vCPUs (AMD EPYC).", "r²SCAN single point with band energies, 2 runs (8 atoms, bands at 1 k-point): 6 s (75 k-points) and 6 s (4×4×4 k-mesh) on 4 vCPUs (AMD EPYC).", "HSE06 single point (8 atoms, 75 k-points): 13 s on 16 vCPUs (AMD EPYC).", "HSE06 single point, 2 runs (cell with vacuum): 9.3 min (32 atoms, 6 k-points) and 45 min (48 atoms, 4 k-points) on 16 vCPUs.", "Together these used 25 vCPU-hours.", "These runs were for 7 cuts of its faces together."]}}